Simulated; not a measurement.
{"formula": "KBS2O8", "space_group": "P4/ncc", "property": "effective masses", "method": {"name": "r²SCAN without spin–orbit coupling or phonons, as the bare bands' conductivity masses, averaged over each edge's carriers at 300 K", "program": "The DFT code and BoltzTraP2 26.3.1", "known_error": "We have no test on bands as narrow as its holes', whose masses depend strongly on the functional, and whose real carriers often hop as small polarons, while in our tests the electrons' masses of 12 semiconductors were 8% off HSE06's."}, "notes": ["A carrier's mass is the harmonic mean over directions.", "The distance to the next band is the least at one k-point, among the states within 0.1 eV of the edge.", "A density-of-states mass gives the effective density of states at 300 K, and can lie under the conductivity mass where a band isn't parabolic.", "The remaining notes are on the crystal's structure and ground state.", "The gap in r²SCAN is typically 20 to 30% too narrow, by our tests."], "structure": {"origin_choice": 2, "cell": {"a": 9.002, "c": 7.438}, "sites": [["K", "4c", 0.25, 0.25, 0.0654], ["B", "4b", 0.75, 0.25, 0], ["S", "8f", 0.0944, 0.9056, 0.25], ["O", "16g", 0.049, 0.1217, 0.8257], ["O", "16g", 0.118, 0.7188, 0.8905]], "relaxed_in": "r²SCAN", "starting_structure": "a calculated one from the Materials Project"}, "values": {"electron_mass_mₑ": 0.6, "electron_masses_by_direction_mₑ": {"in the ab plane": 0.61, "along c": 0.59}, "electron_density_of_states_mass_mₑ": 0.6, "effective_density_of_conduction_states_at_300_K_per_cm3": 1.2e+19, "conduction_bottom_at": "Γ", "distance_to_the_next_conduction_band_eV": 1.04, "hole_mass_mₑ": 9.4, "hole_masses_by_direction_mₑ": {"in the ab plane": 7.0, "along c": 32}, "hole_density_of_states_mass_mₑ": 8.0, "effective_density_of_valence_states_at_300_K_per_cm3": 5.7e+20, "valence_top_at": "Γ", "distance_to_the_next_valence_band_eV": 0.0}, "ground_state": {"method": "r²SCAN", "program": "dft", "energy_above_hull_meV_per_atom": 0, "magnetic_order": "none"}, "run_times": {"this_property": ["r²SCAN single point with band energies, 5 runs (48 atoms, 3×3×3 k-mesh): from 13 s (bands at 18 k-points) to 85 s (bands at 320 k-points) on 16 vCPUs (AMD EPYC), summing to 3.8 min.", "BoltzTraP2, band interpolation and Boltzmann transport (48 atoms, 9 bands, 162 irreducible k-points): 5 s on 4 vCPUs (AMD EPYC).", "Together these used 61 vCPU-minutes."]}}